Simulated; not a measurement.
{"material": "amorphous Ge₃₆Se₄₂S₂₂", "nominal_atomic_percent": {"Ge": 36.0, "S": 22.0, "Se": 42.0}, "how_its_cells_were_made": "A learned potential (a NEP) cooled 6 melts of about 100 atoms (starting temperature 1200 K) at 0.7 K/ps, under 0.3 GPa, and another, PET-MAD, annealed them. VASP, in r²SCAN+rVV10 without spin, then relaxed each glass's atoms and volume at 0 K. The melts were cooled under a load, which was chosen to bring six trial glasses near their measured densities. So fast a quench leaves more disorder than a real glass has, and the composition may really crystallise or unmix.", "cell": "Number 2 of 6. One cell's values scatter about the glass's.", "atoms_in_the_cell": {"Ge": 36, "S": 22, "Se": 42}, "structure": {"method": "A learned potential's quench, last relaxed in r²SCAN+rVV10 by our DFT code.", "cubic_cell_side_angstrom": 14.14, "positions_angstrom": {"Ge": [[12.36, 10.06, 6.95], [4.92, 1.85, 5.4], [0.38, 3.44, 0.56], [10.24, 11.81, 0.38], [3.41, 8.43, 4.32], [8.98, 10.06, 12.43], [5.33, 6.26, 12.5], [2.78, 5.99, 9.79], [6.19, 2.2, 2.04], [10.49, 6.82, 11.94], [13.87, 6.43, 11.72], [10.79, 3.06, 5.97], [0.93, 7.54, 6.8], [10.6, 10.48, 3.85], [7.99, 5.34, 2.69], [9.39, 4.68, 8.91], [9.37, 11.93, 6.72], [5.73, 9.9, 11.15], [0.35, 12.88, 9.22], [3.99, 11.59, 2.52], [7.5, 3.96, 5.99], [3.49, 11.4, 9.6], [11.8, 13.95, 7.91], [8.31, 8.38, 1.72], [0.46, 11.85, 3.23], [0.23, 3.17, 9.3], [0.79, 6.01, 3.59], [6.68, 10.4, 4.78], [1.71, 7.89, 0.77], [4.04, 3.46, 13.92], [5.88, 2.6, 12.43], [10.75, 6.2, 4.57], [3.25, 0.33, 7.47], [12.9, 0.29, 1.07], [11.76, 3.79, 11.09], [1.2, 11.8, 0.78]], "S": [[10.72, 4.79, 12.81], [11.23, 10.26, 1.74], [6.25, 11.56, 2.95], [10.33, 10.2, 7.81], [4.49, 3.58, 2.01], [5.95, 0.73, 3.78], [9.61, 13.71, 8.03], [10.84, 4.93, 7.22], [13.44, 2.49, 11.45], [2.73, 6.45, 7.58], [7.9, 10.08, 10.49], [3.45, 5.61, 13.5], [12.35, 9.43, 4.82], [8.25, 5.8, 4.97], [2.66, 12.22, 4.13], [12.35, 8.04, 12.12], [10.09, 2.84, 9.94], [12.51, 2.43, 0.52], [8.09, 11.31, 14.08], [8.21, 3.2, 2.3], [5.42, 4.02, 5.22], [8.97, 7.92, 13.19]], "Se": [[11.43, 3.9, 3.91], [11.1, 11.13, 12.42], [2.38, 3.8, 10.39], [4.35, 9.21, 9.34], [5.43, 8.64, 13.14], [13.48, 12.37, 6.93], [5.03, 12.21, 11.22], [13.93, 13.19, 13.5], [1.78, 0.68, 9.32], [13.94, 5.66, 13.98], [7.16, 4.46, 8.25], [3.28, 12.1, 7.32], [10.32, 12.66, 4.66], [7.04, 11.7, 6.75], [3.52, 12.55, 0.45], [12.91, 5.45, 9.75], [10.48, 14.0, 1.16], [9.99, 6.43, 2.0], [14.04, 7.85, 2.49], [0.84, 9.82, 13.63], [5.35, 8.68, 5.67], [13.63, 8.68, 8.38], [1.67, 9.43, 5.59], [14.08, 0.17, 3.06], [2.03, 2.12, 13.72], [12.55, 1.55, 6.52], [12.44, 13.58, 10.14], [6.36, 6.82, 2.02], [8.71, 1.95, 5.83], [7.12, 4.8, 12.9], [8.71, 9.11, 4.42], [1.28, 11.26, 10.59], [13.78, 5.86, 5.7], [1.61, 7.67, 11.02], [0.85, 3.73, 2.9], [6.55, 1.0, 0.07], [9.36, 6.84, 9.84], [3.13, 6.14, 3.96], [2.56, 1.52, 5.54], [5.46, 1.12, 7.63], [3.69, 9.23, 2.12], [5.12, 6.23, 10.12]]}}, "density": {"method": "The volume that VASP's r²SCAN+rVV10 gave after the learned potential's quench.", "known_error": "It was about 4% under the measured density in 32 chalcogenide glasses and films.", "g_per_cm3": 3.9}, "thermal_conductivity": {"method": "Calculated by the harmonic theory of Allen and Feldman, in r²SCAN+rVV10 without spin, by our plane-wave PAW DFT code. That relaxed the cell's atoms again at its volume, to 0.003 eV/Å, and found its force constants by perturbation theory, at 300 eV and Γ. They were interpolated to 4×4×4 wavevectors, with the long-ranged forces of the Born charges. A mode's diffusivity sums its couplings to the others by the heat flux, and we gave that sum's delta function a Gaussian's standard deviation of 0.49 meV, which is four spacings of the lower half of the modes. The modes have Bose–Einstein statistics, and the structure is frozen at every temperature. Anharmonicity, the long free paths of sound waves, any electrons' heat and a film's interfaces are left out.", "known_error": "It usually reads low, and it failed its check on changes. For about 35 chalcogenide glasses and films at room temperature, it gave a median of about 0.75 of the measured value, and 0.6 to 1.15 for eight in ten. Most bulk selenides read about 0.7, as did Ge₂Sb₂Te₅, the best-measured film, while one laboratory's films and two Te-rich glasses mostly read high. It followed the changes among bulk Ge–Ga–Se glasses, but among like tellurides it did worse than assuming none. Other temperatures are unchecked, and many such glasses soften or crystallise below 600 K.", "at_300_k_w_per_m_k": 0.171, "along_x_y_and_z_at_300_k_w_per_m_k": [0.183, 0.163, 0.167], "by_temperature_w_per_m_k": {"100 K": 0.149, "150 K": 0.161, "200 K": 0.166, "250 K": 0.169, "300 K": 0.171, "400 K": 0.173, "500 K": 0.174, "600 K": 0.174}}, "dielectric_response": {"method": "Perturbation theory in r²SCAN+rVV10 by our DFT code, on one shifted k-point, with the ions' part from the harmonic modes at Γ. One soft mode can dominate that part in a cell.", "known_error": "These weren't checked against measurements, and defect levels in a quenched cell's gap can inflate them. In 99 chalcogenide cells the electronic constant was a median 6% above that of a method in VASP, and the static one 9%. In this cell, the program warned that the k-points may be too few for this response.", "electronic_dielectric_constant": 6.37, "static_dielectric_constant": 9.48, "mean_born_charges_e": {"Ge": 2.4, "S": -1.55, "Se": -1.24}}, "run_times": ["r²SCAN+rVV10 relaxation, perturbation theory with a field and Allen–Feldman sums in our DFT code (100 atoms): 756 s on 16 vCPUs (AMD EPYC)."]}